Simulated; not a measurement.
{"formula": "CaAuSi", "space_group": "C2/m", "property": "relaxed structure and formation energy", "method": {"name": "r²SCAN", "program": "our DFT code", "known_error": "On alloys and other crystals with few anions or none in our tests, it missed measured formation enthalpies by 0.05 eV per atom and volumes by 1.5% on average. Its competing phases and elements may have used any of our builds. Put on one zero, their energies agreed within 0.13 meV per atom in nine of ten, but about one magnetic run in fifty ended in another state."}, "notes": ["A learned potential took the relaxation's first steps, and DFT finished it. No distortion of lower symmetry was looked for, except any that an order of spins or orbitals brings, so the crystal may be unstable against one.", "The values with spin–orbit coupling rest on a further run, with no atom moved. All the others leave it out. In our tests on six compounds, our DFT code and VASP differed by 0.01 eV per atom on average in the coupling's effect on the formation energy.", "The hull is built from a list of measured and predicted phases of these elements, in the same method. Most of those were relaxed by a learned potential and then loosely by DFT, which in a few left the potential's cell as it was.", "In our tests the cohesive energies of 22 transition metals missed by 0.4 eV per atom on average, and a compound carries its elements' errors in proportion.", "The states at the Fermi level are averaged over about 0.1 eV.", "The formation energy is relative to fcc Ca, fcc Au and diamond Si."], "structure": {"cell": {"a": 10.455, "b": 4.376, "c": 7.28, "beta": 133.07}, "sites": [["Ca", "4i", 0.0479, 0, 0.3116], ["Au", "4i", 0.3145, 0, 0.2593], ["Si", "4i", 0.3512, 0, 0.9057]], "relaxed_in": "r²SCAN", "before_relaxation": {"source": "a calculated one from the Alexandria database", "space_group": "C2/m", "cell": {"a": 10.507, "b": 4.418, "c": 7.277, "beta": 132.9}, "sites": [["Ca", "4i", 0.0491, 0, 0.3116], ["Au", "4i", 0.315, 0, 0.2578], ["Si", "4i", 0.3512, 0, 0.906]]}}, "values": {"formation_energy_eV_per_atom": -0.699, "energy_above_hull_meV_per_atom": 45, "cohesive_energy_eV_per_atom": 4.09, "band_gap_eV": 0.0, "states_at_fermi_level_per_eV_per_atom": 0.34, "unenhanced_sommerfeld_coefficient_mJ_per_K2_per_mol_of_atoms": 0.8, "density_g_per_cm3": 7.24, "volume_Å3_per_atom": 20.28, "magnetic_order": "none", "formation_energy_with_spin_orbit_eV_per_atom": -0.718, "band_gap_with_spin_orbit_eV": 0.0, "states_at_fermi_level_with_spin_orbit_per_eV_per_atom": 0.36, "dimensions_of_bonding": 3, "is_polar": false, "nearest_neighbours_Å": {"Si–Si": 2.39, "Au–Si": 2.53, "Ca–Au": 3.06}, "neighbours": {"Ca": "6 Au at 3.06 to 3.24 Å, 6 Si at 3.07 to 3.30 Å and 3 Ca (1 at 3.50 and 2 at 3.79 Å)", "Au": "3 Si (2 at 2.53 and 1 at 2.85 Å, the nearest two 120° apart), 1 Au at 2.96 Å and 6 Ca at 3.06 to 3.24 Å", "Si": "1 Si at 2.39 Å, 3 Au (2 at 2.53 and 1 at 2.85 Å) and 6 Ca at 3.07 to 3.30 Å"}, "lowest_mixture_of_other_formulas": [{"formula": "Ca4Au5Si3", "space_group": "Cm", "share_of_atoms": 0.667, "formation_energy_eV_per_atom": -0.759, "structure_is_by_analogy": true}, {"formula": "Ca2AuSi3", "space_group": "Fmmm", "share_of_atoms": 0.333, "formation_energy_eV_per_atom": -0.688, "structure_is_by_analogy": true}], "energy_above_that_mixture_meV_per_atom": 36}, "notes_on_the_results": {"notes": ["The crystal lies 45 meV per atom above another structure of this formula, one from OQMD in space group Imm2. That structure has a formation energy of −0.744 eV per atom and 20.0 Å³ per atom, and is listed with 6 atoms in its primitive cell. On its own mesh of k-points, that structure's gap is zero in r²SCAN.", "No lower state came from starting with parallel spins."]}, "run_times": {"relaxation_and_ground_state": ["The learned potential PET-MAD, first guess at the structure, which DFT may not use (6 atoms): 15 s on 4 vCPUs (Intel Xeon).", "Our DFT code, r²SCAN single point, 5 runs (6 atoms): from 5 s (256 k-points, light settings) to 26 s (768 k-points) on 4 vCPUs, summing to 79 s.", "Our DFT code, r²SCAN relaxation, 2 runs (6 atoms): 7 s (320 k-points, 5 steps) and 16 s (768 k-points, 4 steps) on 16 vCPUs.", "Our DFT code, r²SCAN single point with band energies (6 atoms, 360 k-points, bands at 546 k-points): 19 s on 16 vCPUs (Intel Xeon).", "Our DFT code, r²SCAN single point with density of states (6 atoms, 196 k-points, 1,568-point k-mesh for the density of states): 17 s on 16 vCPUs (Intel Xeon).", "Our DFT code, r²SCAN+SOC single point with density of states (6 atoms, 196 k-points, 1,568-point k-mesh for the density of states): 21 s on 16 vCPUs (AMD EPYC).", "Together these used 28 vCPU-minutes."]}}